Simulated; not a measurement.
{"material": "amorphous SiO₂/largely crystalline HfO₂ with an oxide layer of 50% Ga and 50% Mo", "family": "dipole layers between amorphous silica and largely crystalline hafnia", "design": {"dopant": "Ga", "codopant": "Mo", "share": 50}, "added_cations_1e14_per_cm2": {"Ga": 3.63, "Mo": 3.63}, "method": "Learned potentials made this structure. NEP89 quenched the two films, and PET-MAD relaxed them, and then, with every mass set to 25 u, melted the middle of the stack at 5000 K, held it at 3200 K for 4.5 ps, cooled it to 1400 K in 9 ps and then to 100 K, and relaxed it. r²SCAN at 500 eV (PAW, Γ point, dipole correction) then relaxed it for up to 12 steps, towards 0.12 eV/Å. Atoms tagged 0 stayed where the potentials put them, and those tagged 2 moved as one body. The undoped stacks' and crystalline oxides' values were calculated beforehand in the DFT code, with the same PAW files. A threshold shift is the vacuum step of a blank, which is the same stack with a layer of HfO₂, less this stack's.", "check_against_measurements": "This method missed its check: for six elements, differences between mean shifts were 0.32 V off, where 0.25 was allowed and predicting no change gives 0.44. That supports a large change's direction, and not its size. The other quantities are unchecked. No measured shift was compared for Ga. No measured shift was compared for Mo.", "limits": "There is no silicon channel, gate metal or fixed charge, and the layer was put at the interface by hand. The potentials have no explicit long-range electrostatics. PET-MAD's energies favour large dipoles more than r²SCAN's do, so it probably exaggerates differences between layers. The slab's free faces can set its gap. The melt's height is fixed by an assumed volume for each oxide, which the added thickness mostly repeats.", "note": "This is one small glass. Its step scatters from glass to glass by 0.6 to 1.2 V, depending on the layer, so only the mean of many is a prediction. A state's shares are as the DFT code divides it among the atoms, and another division would give other shares.", "zero_of_the_shifts": "The blank only adds HfO₂ to HfO₂, which should shift nothing, yet its vacuum step lies 0.26 ± 0.05 V from that of the stack with no layer, for an unknown cause. So the zero of these shifts is unsure by about that much, and those from the blank were mostly more negative than the measured ones.", "threshold_shift_of_all_cells_V": {"mean": -0.004, "standard_error": 0.075, "cells": 128, "mean_from_the_stack_with_no_layer": 0.261}, "r2SCAN": {"vacuum_step_hafnia_less_silica_eV": 0.081, "slab_gap_eV": 2.503, "highest_filled_state_shares": {"Si": 0.0, "O": 0.97, "Hf": 0.0, "Ga": 0.0, "Mo": 0.03}, "lowest_empty_state_shares": {"Si": 0.0, "O": 0.39, "Hf": 0.02, "Ga": 0.02, "Mo": 0.57}, "threshold_shift_V": -1.998, "largest_force_left_eV_per_angstrom": 0.113, "dopants": {"Ga": {"effective_coordination_number": 4.47, "oxygen_bond_angstrom": 1.903, "share_of_its_oxygens_on_Si": 0.12, "share_of_its_oxygens_on_Hf": 0.82}, "Mo": {"effective_coordination_number": 3.7, "oxygen_bond_angstrom": 1.764, "share_of_its_oxygens_on_Si": 0.06, "share_of_its_oxygens_on_Hf": 0.5}}, "Si_O_Si_bridges": 45, "oxygens_on_one_Si": 5, "O_O_bonds": 0}, "structure_from_the_learned_potentials": {"cell_angstrom": [10.5, 10.5, 30.0], "elements": "Si Si O O Si O Si O O O O O Si O O O Si O O O O Si O O Si O O O O O Si O O O O O O Si O O Si O O O Si O O O O O O Si O Si O O O Si O Si Si O Si Si Si Si Si O Si O Si O O O O Hf O Hf O O Hf O O Hf Hf Hf O Hf Hf O Hf O O O O O O O O Hf Hf O O O Hf Hf O Hf O O O O O Hf O O Hf Hf O O O Hf O O O O O Hf O O O Hf Hf O O O O Hf Hf Hf O O O O Ga O O Ga Mo O O O Ga Ga O O O O Mo O O O O Mo O Mo O O O O", "tags": "11101100101010010100111100111001100011101110011100100000011110100000011022212222111112112111122221212221221222112112221111211121112221221121212111111111111111111111111111", "positions_angstrom": [[8.604, 8.284, 11.151], [6.698, 6.029, 11.781], [9.539, 7.173, 10.268], [8.092, 8.083, 7.881], [0.134, 2.641, 9.181], [8.615, 9.599, 10.188], [3.524, 4.917, 7.907], [3.116, 3.634, 6.962], [0.688, 10.416, 13.299], [4.098, 6.416, 5.415], [2.823, 6.006, 11.482], [0.769, 2.7, 5.986], [2.004, 9.517, 13.625], [2.774, 8.664, 6.385], [2.64, 6.227, 7.548], [7.731, 1.576, 9.794], [5.498, 5.743, 6.047], [10.174, 4.006, 10.128], [1.29, 6.825, 5.459], [4.812, 10.078, 5.979], [4.994, 9.753, 10.925], [3.869, 4.918, 10.914], [7.204, 7.485, 11.191], [3.128, 0.924, 10.542], [6.309, 0.128, 6.173], [5.06, 5.32, 7.554], [4.384, 7.658, 12.706], [2.869, 8.534, 10.489], [3.352, 4.604, 9.424], [6.863, 2.955, 7.616], [2.055, 2.389, 6.942], [5.243, 2.114, 9.512], [1.808, 8.13, 12.789], [10.346, 6.828, 7.8], [1.585, 2.335, 8.5], [8.13, 5.674, 8.894], [8.592, 5.526, 15.889], [8.85, 0.683, 10.543], [3.788, 3.42, 11.494], [6.619, 6.899, 5.991], [9.591, 10.15, 13.195], [0.937, 3.65, 14.171], [6.137, 9.94, 13.392], [3.594, 10.123, 8.414], [2.75, 7.057, 6.154], [7.963, 4.954, 11.425], [5.399, 5.489, 10.968], [10.25, 1.308, 9.975], [6.418, 1.572, 5.414], [9.166, 7.465, 5.559], [8.947, 0.746, 12.146], [3.431, 10.082, 6.808], [10.021, 4.987, 6.049], [7.791, 7.989, 6.274], [2.642, 0.963, 6.444], [6.151, 4.342, 5.44], [6.517, 0.387, 7.758], [3.014, 7.579, 11.859], [9.313, 8.649, 12.521], [3.616, 9.92, 10.039], [4.325, 2.01, 10.892], [9.66, 3.036, 7.969], [8.887, 4.954, 10.16], [9.029, 7.041, 8.72], [10.364, 6.546, 6.189], [6.956, 3.012, 5.983], [6.589, 1.735, 8.644], [8.534, 3.008, 5.587], [9.867, 3.431, 6.394], [4.56, 5.392, 15.015], [4.909, 10.368, 12.48], [7.341, 9.453, 5.72], [5.999, 7.392, 24.58], [8.391, 9.14, 22.573], [3.191, 0.391, 24.528], [2.933, 5.651, 20.453], [5.67, 2.141, 22.769], [9.808, 0.387, 23.058], [5.998, 0.392, 24.58], [3.141, 9.142, 22.571], [0.283, 7.411, 19.414], [4.308, 3.816, 20.866], [1.396, 5.73, 19.048], [2.794, 2.117, 20.472], [7.973, 2.129, 17.114], [7.142, 9.14, 24.158], [1.933, 9.091, 15.211], [5.349, 3.739, 19.08], [4.557, 7.391, 23.053], [9.584, 7.122, 21.002], [0.247, 0.351, 19.252], [6.82, 6.484, 17.778], [4.225, 1.964, 19.03], [5.67, 5.64, 22.768], [3.141, 2.142, 22.571], [0.749, 0.388, 24.584], [3.141, 5.644, 22.571], [8.802, 10.123, 14.559], [8.439, 3.892, 24.532], [5.467, 7.488, 19.17], [1.894, 5.638, 24.158], [5.998, 3.892, 24.582], [0.419, 9.14, 22.77], [4.295, 0.34, 20.987], [7.144, 5.64, 24.158], [1.894, 2.139, 24.158], [4.656, 2.525, 14.975], [7.143, 2.14, 24.159], [0.749, 3.889, 24.586], [3.189, 3.891, 24.526], [1.33, 9.144, 18.967], [1.811, 7.412, 20.795], [8.39, 2.142, 22.574], [2.852, 9.145, 20.487], [1.639, 6.281, 15.114], [3.19, 7.391, 24.529], [9.806, 7.389, 23.058], [4.558, 3.892, 23.054], [1.775, 0.365, 20.747], [9.21, 5.857, 18.796], [1.814, 3.902, 20.627], [0.329, 3.961, 19.111], [0.418, 5.639, 22.772], [6.623, 9.198, 18.643], [5.761, 8.075, 15.422], [7.032, 7.32, 20.476], [0.418, 2.139, 22.773], [5.517, 0.325, 19.397], [9.541, 3.946, 20.898], [9.608, 0.829, 20.798], [0.75, 7.389, 24.583], [1.895, 9.138, 24.157], [9.806, 3.888, 23.059], [9.309, 0.579, 17.729], [8.44, 7.391, 24.533], [8.44, 0.39, 24.531], [6.716, 2.005, 18.965], [8.169, 2.34, 20.451], [4.558, 0.392, 23.055], [6.952, 9.585, 15.13], [5.669, 9.142, 22.768], [7.021, 4.246, 20.216], [8.39, 5.643, 22.573], [4.315, 7.427, 20.905], [5.224, 6.917, 14.177], [3.418, 10.204, 13.197], [4.236, 9.174, 19.007], [8.209, 9.637, 17.827], [4.869, 3.89, 15.943], [6.907, 0.429, 16.62], [6.619, 6.059, 13.347], [5.152, 1.444, 12.153], [7.907, 9.01, 20.706], [8.205, 5.709, 20.637], [1.24, 1.513, 15.914], [9.061, 2.903, 18.668], [3.805, 3.843, 17.325], [9.226, 9.012, 19.332], [1.643, 7.535, 16.223], [4.53, 5.659, 19.073], [7.067, 0.218, 20.702], [1.22, 2.101, 18.993], [6.438, 3.652, 16.969], [0.386, 2.958, 15.62], [0.548, 4.064, 17.076], [8.486, 6.596, 17.166], [3.017, 7.314, 17.206], [9.03, 2.602, 15.552], [0.032, 7.384, 17.23], [8.262, 8.344, 16.487]]}, "structure_after_r2SCAN": {"cell_angstrom": [10.5, 10.5, 30.0], "elements": "Si Si O O Si O Si O O O O O Si O O O Si O O O O Si O O Si O O O O O Si O O O O O O Si O O Si O O O Si O O O O O O Si O Si O O O Si O Si Si O Si Si Si Si Si O Si O Si O O O O Hf O Hf O O Hf O O Hf Hf Hf O Hf Hf O Hf O O O O O O O O Hf Hf O O O Hf Hf O Hf O O O O O Hf O O Hf Hf O O O Hf O O O O O Hf O O O Hf Hf O O O O Hf Hf Hf O O O O Ga O O Ga Mo O O O Ga Ga O O O O Mo O O O O Mo O Mo O O O O", "tags": "11101100101010010100111100111001100011101110011100100000011110100000011022212222111112112111122221212221221222112112221111211121112221221121212111111111111111111111111111", "positions_angstrom": [[8.541, 8.368, 11.127], [6.657, 6.019, 11.771], [9.526, 7.413, 10.196], [8.092, 8.083, 7.881], [0.124, 2.584, 9.174], [8.377, 9.717, 10.228], [3.524, 4.917, 7.907], [3.116, 3.634, 6.962], [0.704, 10.462, 13.268], [4.098, 6.416, 5.415], [2.821, 6.051, 11.513], [0.769, 2.7, 5.986], [2.01, 9.576, 13.672], [2.774, 8.664, 6.385], [2.64, 6.227, 7.548], [7.74, 1.715, 9.797], [5.498, 5.743, 6.047], [10.103, 3.901, 10.151], [1.29, 6.825, 5.459], [4.812, 10.078, 5.979], [5.008, 9.811, 10.948], [3.839, 4.959, 10.913], [7.205, 7.466, 11.222], [3.122, 0.95, 10.529], [6.309, 0.128, 6.173], [5.06, 5.32, 7.554], [4.424, 7.697, 12.729], [2.886, 8.57, 10.538], [3.31, 4.641, 9.424], [6.863, 2.955, 7.616], [2.055, 2.389, 6.942], [5.234, 2.113, 9.494], [1.847, 8.164, 12.868], [10.346, 6.828, 7.8], [1.585, 2.335, 8.5], [8.13, 5.674, 8.894], [8.549, 5.751, 16.127], [8.796, 0.742, 10.563], [3.779, 3.451, 11.467], [6.619, 6.899, 5.991], [9.603, 10.228, 13.179], [0.927, 3.832, 14.387], [6.16, 10.052, 13.444], [3.594, 10.123, 8.414], [2.75, 7.057, 6.154], [7.864, 4.877, 11.37], [5.367, 5.532, 10.908], [10.216, 1.222, 9.897], [6.418, 1.572, 5.414], [9.166, 7.465, 5.559], [8.976, 0.86, 12.151], [3.431, 10.082, 6.808], [10.021, 4.987, 6.049], [7.791, 7.989, 6.274], [2.642, 0.963, 6.444], [6.151, 4.342, 5.44], [6.517, 0.387, 7.758], [3.035, 7.619, 11.917], [9.284, 8.757, 12.477], [3.629, 9.945, 10.059], [4.315, 2.037, 10.885], [9.66, 3.036, 7.969], [8.736, 4.73, 10.088], [9.029, 7.041, 8.72], [10.364, 6.546, 6.189], [6.956, 3.012, 5.983], [6.589, 1.735, 8.644], [8.534, 3.008, 5.587], [9.867, 3.431, 6.394], [4.548, 5.585, 15.173], [4.927, 10.423, 12.519], [7.341, 9.453, 5.72], [5.921, 7.649, 24.818], [8.314, 9.398, 22.811], [3.114, 0.648, 24.765], [2.868, 5.911, 20.692], [5.592, 2.399, 23.007], [9.73, 0.645, 23.296], [5.921, 0.649, 24.818], [3.064, 9.4, 22.808], [0.232, 7.665, 19.631], [4.248, 4.068, 21.095], [1.34, 5.982, 19.28], [2.732, 2.36, 20.71], [7.917, 2.351, 17.321], [7.065, 9.398, 24.395], [1.908, 9.236, 15.269], [5.272, 3.997, 19.309], [4.479, 7.649, 23.291], [9.511, 7.39, 21.228], [0.184, 0.607, 19.486], [6.747, 6.732, 17.975], [4.169, 2.222, 19.266], [5.592, 5.898, 23.006], [3.063, 2.4, 22.809], [0.672, 0.645, 24.821], [3.063, 5.902, 22.809], [8.839, 10.205, 14.562], [8.362, 4.15, 24.77], [5.407, 7.744, 19.397], [1.817, 5.896, 24.396], [5.921, 4.15, 24.82], [0.342, 9.397, 23.008], [4.214, 0.605, 21.219], [7.066, 5.898, 24.396], [1.817, 2.396, 24.396], [4.49, 2.725, 15.232], [7.066, 2.398, 24.396], [0.671, 4.147, 24.824], [3.112, 4.148, 24.764], [1.263, 9.404, 19.202], [1.735, 7.666, 21.029], [8.313, 2.4, 22.812], [2.78, 9.4, 20.731], [1.631, 6.446, 15.35], [3.113, 7.649, 24.767], [9.729, 7.646, 23.296], [4.48, 4.15, 23.292], [1.69, 0.617, 20.994], [9.152, 6.12, 19.009], [1.754, 4.152, 20.855], [0.289, 4.201, 19.325], [0.341, 5.896, 23.009], [6.52, 9.465, 18.76], [5.914, 8.164, 15.394], [6.974, 7.581, 20.671], [0.341, 2.397, 23.011], [5.45, 0.568, 19.629], [9.462, 4.215, 21.121], [9.526, 1.08, 21.02], [0.673, 7.646, 24.821], [1.818, 9.395, 24.395], [9.729, 4.146, 23.297], [9.239, 0.818, 17.962], [8.362, 7.649, 24.771], [8.362, 0.647, 24.769], [6.665, 2.243, 19.176], [8.117, 2.607, 20.664], [4.481, 0.65, 23.293], [7.007, 9.761, 15.217], [5.592, 9.399, 23.005], [6.964, 4.51, 20.413], [8.313, 5.901, 22.811], [4.246, 7.685, 21.141], [5.294, 6.988, 14.21], [3.43, 10.247, 13.215], [4.164, 9.42, 19.259], [8.143, 9.871, 18.024], [4.808, 4.104, 16.152], [6.938, 0.655, 16.664], [6.564, 5.985, 13.334], [5.142, 1.499, 12.154], [7.875, 9.243, 20.947], [8.157, 5.961, 20.872], [1.191, 1.725, 16.151], [9.024, 3.139, 18.884], [3.776, 4.137, 17.562], [9.152, 9.246, 19.54], [1.615, 7.747, 16.402], [4.469, 5.92, 19.32], [6.985, 0.41, 20.91], [1.175, 2.343, 19.228], [6.391, 3.856, 17.124], [0.359, 3.181, 15.849], [0.546, 4.295, 17.294], [8.425, 6.837, 17.389], [2.986, 7.588, 17.396], [9.014, 2.833, 15.786], [0.02, 7.62, 17.427], [8.256, 8.588, 16.683]]}, "run_times": ["melt and quench of 2 cells with the learned potential PET-MAD, 64 runs (170 atoms): 2,516 to 6,238 s each on 4 vCPUs (AMD EPYC, Intel Xeon).", "r²SCAN relaxation, 128 runs (170 atoms): 104 to 777 s each on 16 vCPUs (AMD EPYC, Intel Xeon).", "HSE06 single point, 4 runs (170 atoms): 717 to 987 s each on 16 vCPUs (AMD EPYC, Intel Xeon)."]}